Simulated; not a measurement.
{"formula": "AgZnAlF6", "space_group": "P-31c", "property": "electric field gradients and quadrupole couplings", "method": {"name": "r²SCAN", "program": "dft", "known_error": "In our tests on 74 crystals, 83 quadrupole couplings of various elements lay typically 10% from the measured ones, and within 25% four times in five, though small ones can be far off."}, "notes": ["The gradients are for atoms at rest. Vzz is the tensor's principal value of largest size. A coupling is the size of eQVzz/h, for the isotope's tabulated quadrupole moment Q (Stone, IAEA, INDC(NDS)-0833, 2021).", "The remaining notes are on the crystal's structure and ground state.", "r²SCAN puts Cu's and Ag's filled d levels too high, so such a compound's gap is typically 1 to 2 eV too narrow, and can close."], "values": {"sites": {"Ag": {"Vzz_1e21_V_per_m2": -1.73, "asymmetry": 0.0}, "Zn": {"Vzz_1e21_V_per_m2": 2.57, "asymmetry": 0.0, "isotope": "67Zn", "quadrupole_coupling_size_MHz": 7.58, "highest_NQR_line_MHz": 2.27}, "Al": {"Vzz_1e21_V_per_m2": 0.23, "asymmetry": 0.0, "Vzz_axis": "along c", "isotope": "27Al", "quadrupole_coupling_size_MHz": 0.826, "highest_NQR_line_MHz": 0.248}, "F": {"Vzz_1e21_V_per_m2": -6.62, "asymmetry": 0.57}}}, "structure": {"cell": {"a": 5.159, "c": 10.248}, "sites": [["Ag", "2b", 0, 0, 0], ["Zn", "2c", "1/3", "2/3", 0.25], ["Al", "2d", "2/3", "1/3", 0.25], ["F", "12i", 0.0313, 0.3894, 0.6501]], "relaxed_in": "r²SCAN", "starting_structure": "a calculated one from the Alexandria database"}, "ground_state": {"method": "r²SCAN", "program": "dft", "energy_above_hull_meV_per_atom": 32, "magnetic_order": "none"}, "notes_on_the_results": {"notes": ["By Löwdin's projections, Al's p orbital along the axis of Vzz holds 0.36 electrons, and the two across it 0.38 each on average. These counts move charge from anions to cations, so they compare only between sites with like neighbours, and to about 0.03 electron. In our tests an imbalance of under 0.2 electron followed the gradient poorly."]}, "run_times": {"this_property": ["r²SCAN single point with electric field gradients (18 atoms, 196 k-points): 14 s on 4 vCPUs (AMD EPYC).", "r²SCAN single point (18 atoms, 196 k-points): 18 s on 4 vCPUs (AMD EPYC).", "Together these used 2.1 vCPU-minutes."]}}